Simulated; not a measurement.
{"material": "amorphous SiO₂/largely crystalline HfO₂ with an oxide layer of 75% Tb and 25% Ca", "family": "dipole layers between amorphous silica and largely crystalline hafnia", "design": {"dopant": "Tb", "codopant": "Ca", "share": 25}, "added_cations_1e14_per_cm2": {"Ca": 1.81, "Tb": 5.44}, "method": "Learned potentials made this structure. NEP89 quenched the two films, and PET-MAD relaxed them, and then, with every mass set to 25 u, melted the middle of the stack at 5000 K, held it at 3200 K for 4.5 ps, cooled it to 1400 K in 9 ps and then to 100 K, and relaxed it. r²SCAN in our DFT code at 500 eV (PAW, Γ point, dipole correction) then relaxed it for up to 12 steps, towards 0.12 eV/Å. Atoms tagged 0 stayed where the potentials put them, and those tagged 2 moved as one body. The undoped stacks' and crystalline oxides' values were calculated beforehand in our DFT code, with the same PAW files. A threshold shift is the vacuum step of a blank, which is the same stack with a layer of HfO₂, less this stack's. The learned potential is poor for open 4f shells, so it melted Y in place of Tb, and only the DFT relaxation tells the two apart. There Tb is trivalent, with its 4f electrons held in the core, so their levels are left out of the gap.", "check_against_measurements": "This method missed its check: for six elements, differences between mean shifts were 0.32 V off, where 0.25 was allowed and predicting no change gives 0.44. That supports a large change's direction, and not its size. The other quantities are unchecked. No measured shift was compared for Ca. No measured shift was compared for Tb.", "limits": "There is no silicon channel, gate metal or fixed charge, and the layer was put at the interface by hand. The potentials have no explicit long-range electrostatics. PET-MAD's energies favour large dipoles more than r²SCAN's do, so it probably exaggerates differences between layers. The slab's free faces can set its gap. The melt's height is fixed by an assumed volume for each oxide, which the added thickness mostly repeats.", "note": "This is one small glass. Its step scatters from glass to glass by 0.6 to 1.2 V, depending on the layer, so only the mean of many is a prediction. A state's shares are as our DFT code divides it among the atoms, and another division would give other shares.", "caution": "Some of these results are doubtful; see the notes after them.", "zero_of_the_shifts": "The blank only adds HfO₂ to HfO₂, which should shift nothing, yet its vacuum step lies 0.26 ± 0.05 V from that of the stack with no layer, for an unknown cause. So the zero of these shifts is unsure by about that much, and those from the blank were mostly more negative than the measured ones.", "threshold_shift_of_all_cells_V": {"mean": -0.544, "standard_error": 0.074, "cells": 127, "mean_from_the_stack_with_no_layer": -0.282}, "r2SCAN": {"vacuum_step_hafnia_less_silica_eV": -1.238, "slab_gap_eV": 3.991, "highest_filled_state_shares": {"O": 0.93, "Si": 0.05, "Hf": 0.0, "Tb": 0.0, "Ca": 0.01}, "lowest_empty_state_shares": {"O": 0.45, "Si": 0.01, "Hf": 0.51, "Tb": 0.02, "Ca": 0.0}, "threshold_shift_V": -1.148, "largest_force_left_eV_per_angstrom": 0.228, "dopants": {"Ca": {"effective_coordination_number": 3.97, "oxygen_bond_angstrom": 2.296, "share_of_its_oxygens_on_Si": 0.89, "share_of_its_oxygens_on_Hf": 0.11}, "Tb": {"effective_coordination_number": 5.39, "oxygen_bond_angstrom": 2.28, "share_of_its_oxygens_on_Si": 0.46, "share_of_its_oxygens_on_Hf": 0.69}}, "Si_O_Si_bridges": 39, "oxygens_on_one_Si": 18, "O_O_bonds": 0}, "structure_from_the_learned_potentials": {"cell_angstrom": [10.5, 10.5, 29.0], "elements": "O Si Si Si O O O Si O O O Si Si O Si O Si Si Si O Si O O Si O O O Si Si O O O O O Si O O Si O O Si O O O O Si O O Si O O O O Si O Si O O O Si Si O O Si O O O O O O O O Hf O O Hf O O O O Hf O O Hf Hf O Hf O O O Hf O Hf O O O O O Hf O Hf O O O Hf O O Hf O O Hf Hf O O Hf O O O O Hf Hf O O O O Hf O Hf O O Hf O O O Hf O O O Hf O Hf O O Hf Tb O O Tb O Tb O O O O Tb O O O Ca Tb O Tb Ca", "tags": "1110001111100100011011100101100111000101100000110010101100000111001000012121221112122112221111122121211122121111212222112211112222121122222211211111111111111111111", "positions_angstrom": [[5.718, 4.687, 11.502], [4.115, 4.878, 11.134], [6.642, 6.983, 9.097], [1.159, 3.825, 5.922], [6.919, 7.622, 5.937], [6.469, 1.469, 6.159], [10.303, 4.088, 9.82], [7.08, 4.337, 10.613], [7.92, 0.622, 13.818], [7.544, 0.527, 11.011], [4.25, 9.192, 11.147], [8.874, 3.632, 6.247], [10.361, 4.846, 8.422], [0.384, 2.222, 16.103], [3.841, 4.795, 5.726], [1.033, 4.197, 7.508], [7.846, 0.888, 6.836], [6.811, 1.218, 9.802], [3.885, 10.347, 10.068], [4.77, 3.497, 5.326], [4.473, 6.779, 14.538], [10.238, 0.489, 10.47], [9.557, 9.187, 13.066], [8.081, 8.376, 6.821], [1.217, 0.791, 8.158], [3.048, 5.967, 14.554], [1.856, 8.238, 7.339], [9.804, 7.681, 13.808], [0.861, 10.486, 9.492], [8.982, 2.022, 6.54], [10.392, 9.069, 8.791], [7.289, 5.57, 9.55], [6.201, 7.677, 10.531], [4.288, 10.292, 17.85], [2.26, 1.358, 7.056], [3.602, 4.779, 7.325], [3.718, 9.927, 8.549], [6.986, 1.683, 14.686], [2.317, 4.683, 5.133], [7.064, 2.853, 9.934], [1.206, 1.611, 14.809], [7.567, 8.204, 8.381], [1.594, 2.268, 5.907], [10.159, 4.002, 5.296], [4.715, 6.122, 5.404], [6.066, 3.047, 6.21], [3.912, 6.485, 10.849], [5.161, 0.907, 9.937], [0.318, 7.854, 7.815], [0.245, 6.421, 8.588], [2.272, 0.068, 10.393], [8.157, 9.908, 6.28], [0.062, 1.266, 13.556], [4.162, 3.597, 8.267], [8.198, 4.312, 11.744], [4.8, 7.714, 11.456], [7.372, 3.883, 5.685], [3.384, 2.216, 7.868], [7.768, 0.681, 8.422], [3.17, 9.232, 7.173], [5.41, 7.195, 6.414], [3.943, 4.002, 9.79], [6.078, 0.792, 15.717], [9.48, 0.099, 13.914], [5.585, 6.609, 7.929], [2.811, 0.039, 6.279], [9.771, 10.256, 15.471], [9.612, 7.793, 6.694], [8.996, 4.578, 7.57], [4.389, 8.449, 6.482], [5.712, 3.369, 7.781], [4.873, 7.504, 13.072], [4.256, 0.044, 23.438], [1.791, 5.39, 20.244], [5.728, 0.046, 22.053], [2.986, 0.119, 19.545], [2.964, 8.802, 23.81], [8.249, 7.044, 21.859], [4.128, 2.005, 19.191], [6.761, 0.098, 18.155], [9.479, 3.733, 16.035], [8.252, 3.545, 21.86], [7.432, 8.782, 20.173], [4.256, 3.545, 23.441], [6.84, 5.298, 22.345], [1.763, 7.062, 18.105], [8.604, 6.914, 16.396], [5.724, 7.046, 22.051], [0.157, 1.794, 23.861], [0.157, 8.796, 23.864], [5.361, 1.691, 17.65], [7.795, 5.044, 16.04], [8.175, 3.487, 19.718], [6.939, 5.239, 20.135], [1.575, 3.77, 18.311], [3.003, 0.046, 21.853], [5.404, 8.794, 23.866], [2.244, 8.83, 20.212], [9.508, 3.545, 23.441], [6.947, 6.874, 17.857], [1.59, 5.299, 22.339], [1.836, 1.759, 20.203], [4.656, 7.792, 15.815], [9.733, 4.182, 14.079], [1.594, 1.797, 22.338], [0.472, 7.048, 22.048], [8.357, 6.977, 14.129], [6.844, 1.795, 22.346], [6.706, 3.15, 18.22], [9.396, 1.825, 20.02], [5.554, 8.712, 17.398], [8.077, 6.878, 19.675], [5.728, 3.546, 22.054], [4.129, 5.134, 19.047], [1.592, 8.798, 22.337], [0.477, 0.047, 22.048], [0.155, 5.296, 23.864], [5.402, 5.296, 23.867], [5.517, 5.519, 14.683], [0.42, 5.522, 18.473], [9.506, 7.046, 23.441], [8.254, 0.039, 21.861], [9.485, 7.267, 18.203], [9.461, 5.327, 19.878], [8.11, 2.145, 15.802], [8.106, 0.232, 19.794], [3.001, 3.548, 21.857], [9.511, 0.043, 23.44], [8.215, 5.298, 23.815], [8.217, 1.798, 23.816], [8.111, 0.07, 16.589], [2.961, 5.301, 23.81], [2.104, 2.869, 14.276], [9.343, 0.03, 18.121], [6.842, 8.796, 22.344], [2.997, 7.055, 21.855], [0.476, 3.548, 22.049], [2.965, 1.798, 23.81], [4.253, 7.047, 23.439], [5.405, 1.795, 23.867], [3.048, 7.022, 19.632], [6.921, 1.769, 20.293], [8.215, 8.795, 23.817], [2.974, 3.641, 19.704], [0.378, 1.844, 18.454], [6.283, 2.878, 13.903], [1.61, 0.039, 18.169], [4.188, 3.683, 14.441], [3.201, 4.382, 12.339], [1.167, 9.199, 16.553], [4.676, 7.857, 18.89], [10.329, 7.836, 15.353], [9.408, 3.55, 18.072], [10.363, 5.488, 16.504], [1.272, 5.047, 13.53], [4.654, 3.213, 16.516], [7.474, 8.733, 16.283], [0.27, 6.821, 12.887], [8.748, 9.327, 10.578], [7.556, 4.964, 13.719], [1.922, 0.229, 15.216], [5.787, 4.974, 17.573], [9.546, 2.524, 11.128]]}, "structure_after_r2SCAN": {"cell_angstrom": [10.5, 10.5, 29.0], "elements": "O Si Si Si O O O Si O O O Si Si O Si O Si Si Si O Si O O Si O O O Si Si O O O O O Si O O Si O O Si O O O O Si O O Si O O O O Si O Si O O O Si Si O O Si O O O O O O O O Hf O O Hf O O O O Hf O O Hf Hf O Hf O O O Hf O Hf O O O O O Hf O Hf O O O Hf O O Hf O O Hf Hf O O Hf O O O O Hf Hf O O O O Hf O Hf O O Hf O O O Hf O O O Hf O Hf O O Hf Tb O O Tb O Tb O O O O Tb O O O Ca Tb O Tb Ca", "tags": "1110001111100100011011100101100111000101100000110010101100000111001000012121221112122112221111122121211122121111212222112211112222121122222211211111111111111111111", "positions_angstrom": [[5.859, 4.639, 11.492], [4.268, 4.925, 11.1], [6.683, 6.952, 9.064], [1.159, 3.825, 5.922], [6.919, 7.622, 5.937], [6.469, 1.469, 6.159], [10.407, 4.082, 9.792], [7.162, 4.242, 10.509], [8.661, 0.787, 13.283], [7.258, 0.268, 10.961], [4.31, 9.197, 11.125], [8.874, 3.632, 6.247], [10.361, 4.846, 8.422], [0.927, 2.032, 15.732], [3.841, 4.795, 5.726], [1.033, 4.197, 7.508], [7.846, 0.888, 6.836], [6.73, 1.154, 9.785], [3.854, 10.349, 10.069], [4.77, 3.497, 5.326], [5.02, 6.825, 14.47], [10.195, 0.582, 10.446], [10.099, 9.125, 12.633], [8.081, 8.376, 6.821], [1.217, 0.791, 8.158], [3.583, 6.113, 14.564], [1.856, 8.238, 7.339], [10.333, 7.638, 13.376], [0.821, 10.507, 9.496], [8.982, 2.022, 6.54], [10.392, 9.069, 8.791], [7.294, 5.514, 9.478], [6.345, 7.689, 10.491], [5.043, 10.352, 17.544], [2.26, 1.358, 7.056], [3.602, 4.779, 7.325], [3.718, 9.927, 8.549], [7.618, 1.627, 14.276], [2.317, 4.683, 5.133], [6.995, 2.765, 9.908], [1.878, 1.398, 14.529], [7.567, 8.204, 8.381], [1.594, 2.268, 5.907], [10.159, 4.002, 5.296], [4.715, 6.122, 5.404], [6.066, 3.047, 6.21], [4.091, 6.526, 10.843], [5.044, 0.986, 9.909], [0.318, 7.854, 7.815], [0.245, 6.421, 8.588], [2.236, 0.029, 10.398], [8.157, 9.908, 6.28], [0.823, 1.14, 13.19], [4.162, 3.597, 8.267], [8.385, 4.236, 11.511], [4.979, 7.768, 11.421], [7.372, 3.883, 5.685], [3.384, 2.216, 7.868], [7.768, 0.681, 8.422], [3.17, 9.232, 7.173], [5.41, 7.195, 6.414], [3.992, 4.036, 9.788], [6.774, 0.672, 15.29], [10.134, 0.059, 13.444], [5.585, 6.609, 7.929], [2.811, 0.039, 6.279], [10.328, 10.124, 14.991], [9.612, 7.793, 6.694], [8.996, 4.578, 7.57], [4.389, 8.449, 6.482], [5.712, 3.369, 7.781], [5.294, 7.55, 12.998], [5.011, 0.021, 23.027], [2.5, 5.355, 19.806], [6.483, 0.022, 21.642], [3.733, 0.084, 19.191], [3.718, 8.779, 23.399], [9.003, 7.02, 21.447], [4.916, 2.02, 18.876], [7.519, 0.122, 17.791], [10.121, 3.645, 15.645], [9.006, 3.521, 21.448], [8.223, 8.752, 19.728], [5.011, 3.522, 23.029], [7.595, 5.274, 21.933], [2.465, 7.048, 17.68], [9.11, 7.009, 15.971], [6.478, 7.023, 21.639], [0.912, 1.771, 23.45], [0.911, 8.773, 23.452], [6.087, 1.7, 17.31], [8.529, 5.063, 15.739], [8.918, 3.477, 19.307], [7.712, 5.228, 19.743], [2.386, 3.7, 17.871], [3.758, 0.023, 21.441], [6.159, 8.77, 23.455], [2.872, 8.803, 19.832], [10.263, 3.521, 23.03], [7.607, 6.907, 17.531], [2.344, 5.276, 21.928], [2.6, 1.745, 19.803], [5.344, 7.826, 15.71], [10.176, 4.026, 13.653], [2.348, 1.774, 21.926], [1.227, 7.025, 21.637], [8.852, 7.012, 13.726], [7.598, 1.772, 21.935], [7.445, 3.18, 17.822], [10.149, 1.804, 19.574], [6.285, 8.767, 17.204], [8.851, 6.83, 19.262], [6.483, 3.523, 21.642], [4.846, 5.181, 18.65], [2.347, 8.774, 21.925], [1.232, 0.024, 21.636], [0.909, 5.273, 23.452], [6.156, 5.273, 23.455], [6.06, 5.537, 14.607], [1.193, 5.413, 17.978], [10.261, 7.022, 23.029], [9.009, 0.016, 21.449], [10.222, 7.128, 17.63], [10.243, 5.322, 19.441], [8.713, 2.09, 15.439], [8.885, 0.209, 19.391], [3.756, 3.524, 21.445], [10.266, 0.02, 23.028], [8.969, 5.274, 23.403], [8.972, 1.774, 23.404], [8.826, 0.086, 16.203], [3.716, 5.278, 23.398], [2.828, 2.637, 14.133], [10.121, -0.1, 17.691], [7.596, 8.772, 21.932], [3.751, 7.032, 21.443], [1.23, 3.524, 21.637], [3.719, 1.775, 23.398], [5.008, 7.024, 23.028], [6.159, 1.772, 23.455], [3.734, 7.021, 19.253], [7.692, 1.747, 19.88], [8.969, 8.772, 23.405], [3.743, 3.634, 19.306], [1.16, 1.803, 18.038], [6.851, 2.852, 13.612], [2.372, -0.017, 17.824], [4.768, 3.612, 14.11], [3.419, 4.448, 12.351], [1.636, 9.027, 16.37], [5.367, 7.992, 18.731], [10.895, 7.683, 14.93], [10.184, 3.589, 17.675], [11.43, 5.16, 15.903], [1.748, 5.204, 13.725], [5.316, 3.165, 16.194], [8.095, 8.76, 15.93], [0.786, 6.713, 12.523], [8.694, 9.35, 10.441], [8.026, 4.97, 13.473], [2.496, -0.02, 14.971], [6.444, 4.975, 17.115], [10.12, 2.741, 11.416]]}, "notes_on_the_results": {"known_limit": "Where our DFT code holds a lanthanide's 4f shell in the core, it uses pslibrary's PAW files with an added f projector. That projector was set by agreement with VASP, so a repeat in VASP isn't wholly independent. "}, "run_times": ["melt and quench of 2 cells with the learned potential PET-MAD, 64 runs (163 atoms): 2,043 to 5,479 s each on 4 vCPUs (AMD EPYC, Intel Xeon).", "r²SCAN relaxation in our DFT code, 127 runs (163 atoms): 131 to 1,026 s each on 16 vCPUs (AMD EPYC, Intel Xeon).", "HSE06 single point in our DFT code, 4 runs (163 atoms): 568 to 912 s each on 16 vCPUs (AMD EPYC, Intel Xeon)."]}